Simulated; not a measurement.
{"formula": "AgAlO2", "space_group": "P6_3/mmc", "property": "phonon spectrum", "method": {"name": "harmonic phonons by finite displacements in r²SCAN", "program": "The DFT code for the forces and phonopy 4.13 for the interpolation, with our own scripts for the force constants and sums", "known_error": "In our tests of r²SCAN on insulators without moments, the highest optical frequency at Γ, without any longitudinal shift, was typically 1.3% from the measured one (91 crystals) and the entropy at 298 K 1.2% (62), with nine in ten within about 6 and 4%, but one soft polar mode was 30% too low."}, "notes": ["The force constants are from frozen waves at 8 distinct wavevectors, on a superlattice that is at least 11 Å across.", "The LO–TO splitting is from Born charges and ε∞ found by perturbation theory with r²SCAN.", "The optical frequencies at Γ are without the shift of the longitudinal modes.", "The sums over the modes are given whether or not the crystal survives to each temperature, and leave out anharmonicity and thermal expansion.", "An instability between the calculated wavevectors could be missed, as could a weak one to a uniform strain.", "The Debye temperature is that of a Debye spectrum with the same mean frequency, and can lie far from the usual one, which rests on the sound waves.", "The dispersion's lines are in the reciprocal axes of the conventional cell, and run from Γ up to the wave that doubles the primitive cell. A point with * is interpolated, which is least sure for the lowest branches, and can make a real mode imaginary. At ζ = 0 the longitudinal modes have their shift for that direction.", "The remaining notes are on the crystal's structure and ground state.", "r²SCAN puts Cu's and Ag's filled d levels too high, so such a compound's gap is typically 0.8 to 1.5 eV too narrow, and can close."], "structure": {"cell": {"a": 2.88, "c": 12.26}, "sites": [["Ag", "2c", "1/3", "2/3", 0.25], ["Al", "2a", 0, 0, 0], ["O", "4f", "1/3", "2/3", 0.0779]], "relaxed_in": "r²SCAN", "starting_structure": "a measured one from the Crystallography Open Database"}, "values": {"has_imaginary_modes": false, "highest_frequency_cm-1": 820, "optical_frequencies_at_gamma_cm-1": [48, 48, 57, 57, 96, 96, 196, 296, 374, 414, 414, 421, 421, 477, 477, 481, 481, 655, 712, 740, 807], "highest_longitudinal_frequency_at_gamma_cm-1": 820, "frequencies_at_zone_boundary_cm-1": {"A": [24, 24, 24, 24, 82, 82, 82, 82, 119, 119, 348, 348, 417, 417, 417, 417, 479, 479, 479, 479, 726, 726, 814, 814], "M": [97, 99, 157, 161, 163, 164, 310, 314, 321, 322, 377, 389, 463, 489, 495, 498, 521, 527, 590, 594, 637, 647, 649, 673], "L": [98, 98, 157, 157, 165, 165, 311, 311, 321, 321, 383, 383, 470, 470, 503, 503, 524, 524, 592, 592, 637, 637, 665, 665]}, "dispersion_cm-1": {"(ζ, 0, 0)": {"ζ = 0": [0, 0, 0, 48, 48, 57, 57, 96, 103, 196, 296, 374, 414, 414, 421, 421, 477, 477, 481, 638, 655, 712, 740, 807], "ζ = 1/8*": [34, 53, 65, 81, 83, 119, 138, 168, 196, 201, 287, 367, 414, 422, 438, 446, 483, 487, 547, 637, 638, 711, 724, 735], "ζ = 1/4": [77, 81, 85, 122, 124, 176, 211, 221, 287, 334, 345, 361, 409, 417, 470, 474, 499, 504, 582, 594, 636, 647, 706, 720], "ζ = 3/8*": [92, 94, 132, 151, 153, 170, 285, 291, 305, 330, 393, 402, 457, 458, 462, 486, 515, 521, 569, 578, 638, 650, 682, 694], "ζ = 1/2": [97, 99, 157, 161, 163, 164, 310, 314, 321, 322, 377, 389, 463, 489, 495, 498, 521, 527, 590, 594, 637, 647, 649, 673]}, "(ζ, ζ, 0)": {"ζ = 0": [0, 0, 0, 48, 48, 57, 57, 96, 103, 196, 296, 374, 414, 414, 421, 421, 477, 477, 481, 638, 655, 712, 740, 807], "ζ = 1/6*": [89, 91, 99, 129, 131, 174, 258, 259, 302, 351, 366, 369, 448, 452, 457, 459, 476, 484, 613, 617, 620, 621, 696, 712], "ζ = 1/4": [116, 117, 143, 148, 150, 165, 301, 313, 377, 383, 449, 449, 451, 465, 473, 478, 490, 495, 593, 595, 622, 636, 654, 675], "ζ = 1/3*": [138, 140, 140, 141, 159, 159, 301, 305, 444, 444, 459, 459, 472, 484, 487, 487, 491, 491, 567, 574, 628, 628, 650, 650], "ζ = 1/2": [97, 99, 157, 161, 163, 164, 310, 314, 321, 322, 377, 389, 463, 489, 495, 498, 521, 527, 590, 594, 637, 647, 649, 673]}, "(0, 0, ζ)": {"ζ = 0": [0, 0, 0, 48, 48, 57, 57, 96, 96, 196, 296, 381, 414, 414, 421, 421, 477, 477, 481, 481, 712, 740, 807, 820], "ζ = 1/8*": [6, 6, 31, 43, 43, 62, 62, 95, 95, 189, 302, 378, 414, 414, 421, 421, 477, 477, 481, 481, 713, 739, 808, 820], "ζ = 1/4*": [11, 11, 37, 37, 61, 69, 69, 92, 92, 171, 316, 372, 415, 415, 420, 420, 478, 478, 481, 481, 716, 736, 809, 818], "ζ = 3/8*": [17, 17, 30, 30, 76, 76, 88, 88, 91, 146, 332, 361, 416, 416, 419, 419, 479, 479, 480, 480, 720, 731, 812, 817], "ζ = 1/2": [24, 24, 24, 24, 82, 82, 82, 82, 119, 119, 348, 348, 417, 417, 417, 417, 479, 479, 479, 479, 726, 726, 814, 814]}}, "density_of_states": {"bin_width_cm-1": 50, "percent_of_modes": [0, 7, 11, 9, 1, 3, 9, 4, 10, 16, 5, 7, 9, 6, 3, 0, 0]}, "mean_frequency_cm-1": 391, "mean_frequency_by_element_cm-1": {"Ag": 139, "Al": 416, "O": 504}, "debye_temperature_of_the_mean_frequency_K": 750, "widest_gap_cm-1": 0, "zero_point_energy_meV_per_atom": 72.7, "vibrational_free_energy_meV_per_atom": {"50 K": 73, "100 K": 71, "200 K": 63, "298 K": 48, "600 K": -31, "1000 K": -192}, "vibrational_entropy_J_per_K_mol_atoms": {"50 K": 1.2, "100 K": 4.3, "200 K": 11.2, "298 K": 17.6, "600 K": 32.2, "1000 K": 44.3}, "isochoric_heat_capacity_J_per_K_mol_atoms": {"50 K": 2.7, "100 K": 6.6, "200 K": 13.8, "298 K": 18.2, "600 K": 22.8, "1000 K": 24.1}, "isochoric_specific_heat_at_298_K_J_per_g_K": 0.436, "mean_on_site_force_constant_N_per_m": {"Ag": 160, "Al": 307, "O": 258}, "rms_displacement_along_one_axis_at_298_K_Å": {"Ag": 0.076, "Al": 0.061, "O": 0.066}, "rms_displacement_along_one_axis_at_0_K_Å": {"Ag": 0.037, "Al": 0.042, "O": 0.049}, "rms_displacement_by_axis_at_298_K_Å": {"Ag": {"c": 0.062, "perpendicular to c": 0.083}, "Al": {"c": 0.066, "perpendicular to c": 0.059}, "O": {"c": 0.065, "perpendicular to c": 0.067}}}, "measured": ["Measured on AgAlO2 (3-layer polytype, R-3m): highest zone-centre phonon 711 cm⁻¹ (powder, Raman)."], "ground_state": {"method": "r²SCAN", "program": "dft", "energy_above_hull_meV_per_atom": 0, "magnetic_order": "none"}, "notes_on_the_results": {"notes": ["The zone's boundary is listed only where a wave doubles the cell. The softest mode there has 57% of its kinetic energy on Ag, 23% on O and 20% on Al, and moves the atoms mostly perpendicular to c.", "The spectrum has no gap wider than 6 cm⁻¹."]}, "run_times": {"this_property": ["r²SCAN single point (8 atoms, 576 k-points): 9 s on 4 vCPUs (AMD EPYC).", "r²SCAN single point, 34 runs: from 10 s (8 atoms, 576 k-points) to 52 s (32 atoms, 144 k-points) on 16 vCPUs (AMD EPYC), summing to 15 min.", "r²SCAN DFPT permittivity and Born charges with their ground state (8 atoms, 300 k-points, further k-points of its own for the field's response): 9 s on 16 vCPUs (AMD EPYC).", "phonopy, phonon spectrum and thermal properties from given force constants (8 atoms): 3 s on 4 vCPUs (AMD EPYC).", "phonopy, phonon density of states from given force constants (8 atoms): 2 s on 4 vCPUs (AMD EPYC).", "phonopy, phonon dispersion from given force constants (8 atoms): 2 s on 4 vCPUs (AMD EPYC).", "Together these used 3.9 vCPU-hours."]}}